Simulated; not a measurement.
{"step": "Al(N(CH3)2)F* → Al(N(CH3)2)* + F*", "face": "γ-TiAl(110)", "about": "Part of a network of reactions for the thermal atomic layer deposition of TiAl on itself. The slab was cut from the crystal at rev-vdW-DF2's lattice (a = 2.808, c = 4.064 Å), and is 8.4 Å thick, with its lowest 57% of atoms held and Al outermost. Its indices are those of the usual four-atom cell, whose a is √2 times that one. In rev-vdW-DF2 it had the lowest surface energy, by only 1 to 3%, of 8 endings of 5 low-index faces that aren't polar, each in its smallest cell, at chemical potentials midway between those of the film's equilibria with its two neighbouring solids. In rev-vdW-DF2's tests of this slab with Cl, CO and an adatom, a finer k-mesh than the energies' moved an energy of adsorption by up to 0.02 eV (1.3%), a wider cell (where the site was the same) by 0.02 eV (1.4%), and more held layers by 0.09 eV (6.0%), where the percentages are of those energies' mean size. The film is taken to be this form of the crystal, though it may grow in another, or be amorphous. The clean slab has no moment in rev-vdW-DF2, but r²SCAN+rVV10 has a magnetic state that is 5 meV an atom lower, which isn't used.", "method": "Plane-wave PAW DFT in our DFT code. rev-vdW-DF2 made the structures and vibrations, from starts that learned potentials proposed, and r²SCAN+rVV10, optB88-vdW and RPBE are single points on those structures. optB88-vdW is close kin to rev-vdW-DF2, so their agreement shows little, and RPBE has no dispersion, so it binds large fragments too weakly. A star marks what is adsorbed. Each fragment is alone in its cell on a clean face, where a film that grows is crowded and rough. Energies are electronic, with no zero-point energy unless they say so. The slab is Al48Ti36, with its lowest 48 atoms held, in a cell of 1.37 nm² by 27.5 Å, with a dipole correction. Its k-mesh is 2×2 shifted for structures and 3×3 for energies, which are extrapolated from a Gaussian smearing of 0.2 eV. Each energy had a search for lower electronic states. rev-vdW-DF2's also tested for a magnet, and the other methods have spin only where it found one. Wavenumbers are with the slab held still, so by the reduced mass the stretch of a bond to one of its atoms is too low, by up to about half where that atom is much the lighter. Reactants and products are each at their lowest found, and apart, from runs that aren't among those timed here. Atoms count as bonded within 1.22 times the sum of their covalent radii plus 0.1 Å, and hollows of different stacking aren't told apart.", "search": "The learned potential PET-MAD began 18 scans and 40 guesses with the bonds half made, and refined the lowest, which it also tried at 24 other places. Another learned potential climbed from 32 copies of the lowest tops. DFT tried 4 of the lowest paths, and a lower one may exist. Moves between sites and conformers are taken to be faster than the step. One calculator jumped between all these structures, which is the likely cause of any warning on its trajectory's energy.", "known_errors": ["Against 15 barriers of small molecules on Ru, Rh, Ir and NiAl, derived from measurements (three are those of functionals that match molecular beams, one of them RPBE), the mean absolute error was 0.41 eV (46% of the mean size) in rev-vdW-DF2, 0.50 (55%) in r²SCAN+rVV10, 0.35 (39%) in optB88-vdW and 0.16 (18%) in RPBE. On average rev-vdW-DF2 put the 7 from the gas 0.56 eV (77%) too low, the 5 splittings on the surface 0.29 eV (31%) too low and the 3 recombinations 0.28 eV (22%) too high. In rev-vdW-DF2, 29 differences between them of over 0.2 eV (0.87 on average) were 58% off, and 86% had the right sign. So rev-vdW-DF2 missed our pass mark (0.2 eV and 25%, with differences under 50% off and 85% right in sign). RPBE met it. Trends between faces are barely tested. No measured case had a halogen, a precursor or a large ligand, or was on Mo or a silicide.", "In all 26 whole reactions that were checked against tabulated enthalpies (of metal halides, carbonyls and RuO₄), all four methods put the way from the gaseous precursor to the film too far uphill, by a mean 1.6 to 1.9 eV a molecule (47% to 57% of the mean size). Their spread doesn't show this error, and how it's shared among the steps is unknown.", "A random 162 steps were searched again on PET-MAD alone, about three times as hard and from another seed. In rev-vdW-DF2 its top was over 0.1 eV lower (about 14% of a typical barrier) in 24, and that much higher in 11. Only 10 of the lower ones were converged saddles that lead to the products, and those were at most 0.5 eV lower.", "As a test of the program alone, VASP made r²SCAN+rVV10 single points on the same structures for 1099 steps of smaller fragments without spin. Its barriers differed from our DFT code's by a mean 0.004 eV (0.6% of their mean size), and by at most 0.03."], "outcome": "The top is a saddle that was converged on DFT's forces, with a negative curvature along its mode. DFT relaxations from its two sides gave the structures before and after it. Those could stop at 0.05 eV/Å, so either may be a shelf and no true minimum.", "top_above_the_reactants_eV": {"rev-vdW-DF2": 0.94, "r²SCAN+rVV10": 1.06, "optB88-vdW": 0.95, "RPBE": 1.0, "range": "0.12 eV, 12% of their mean size (0.12 eV without RPBE)"}, "reaction_energy_eV": {"rev-vdW-DF2": 0.79, "r²SCAN+rVV10": 0.89, "optB88-vdW": 0.81, "RPBE": 0.88, "range": "0.10 eV, 12% of their mean size (0.10 eV without RPBE)", "signs": "agree"}, "rates": {"about": "By transition-state theory, at kT/h over the highest in free energy of the top and the two sides, with no tunnelling, diffusion or count of equivalent paths. Where two fragments meet, a constant is per site, and is to be multiplied by both coverages. The adsorbate's atoms vibrate harmonically on a rigid slab, with imaginary modes and those under 50 cm⁻¹ raised to that, which understates the entropy of what is loosely bound.", "°C": [200, 300, 400], "forward": {"rev-vdW-DF2_zero_point_change_to_the_top_eV": -0.02, "rev-vdW-DF2_prefactor_over_the_top_at_300_°C_per_s": "2.3e+12", "log10_rate_constant_per_s": {"rev-vdW-DF2": [2.5, 4.3, 5.5], "r²SCAN+rVV10": [1.2, 3.2, 4.5], "optB88-vdW": [2.4, 4.2, 5.4], "RPBE": [1.9, 3.7, 5.0], "range": [1.3, 1.1, 1.0], "range_without_RPBE": [1.3, 1.1, 1.0]}}, "backward": {"rev-vdW-DF2_zero_point_change_to_the_top_eV": 0.0, "rev-vdW-DF2_prefactor_over_the_top_at_300_°C_per_s": "3.9e+12", "log10_rate_constant_per_s": {"rev-vdW-DF2": [10.9, 11.2, 11.5], "r²SCAN+rVV10": [10.7, 11.1, 11.3], "optB88-vdW": [11.1, 11.3, 11.5], "RPBE": [11.3, 11.6, 11.7], "range": [0.6, 0.5, 0.4], "range_without_RPBE": [0.4, 0.2, 0.2]}}}, "in_rev-vdW-DF2": {"apart": {"Al(N(CH3)2)F*": "Al to 4 Al and 1 Ti; N to 1 Al", "Al(N(CH3)2)*": "Al to 4 Al and 1 Ti; N to 1 Al", "F*": "F to 2 Al"}, "along_the_path": {"before": {"eV_against_the_top_on_the_structures_mesh": -0.48, "parting_Al1–F11_Å": 1.84, "bonded": "Al to 4 Al and 1 Ti; N to 1 Al; F to 1 Al"}, "top": {"eV_against_the_top_on_the_structures_mesh": 0.0, "parting_Al1–F11_Å": 3.52, "bonded": "Al to 4 Al and 2 Ti; N to 1 Al; F to 1 Al"}, "after": {"eV_against_the_top_on_the_structures_mesh": -0.15, "parting_Al1–F11_Å": 3.9, "bonded": "Al to 4 Al and 2 Ti; N to 1 Al; F to 2 Al"}}, "at_the_top": {"bonds_to_the_slab_Å": {"Al1–Ti(s)": [2.54, 3.25], "Al1–Al(s)": [2.59, 2.62, 2.99, 3.04], "N6–Al(s)": [2.14], "F11–Al(s)": [1.76]}, "own_bonds_Å": {"Al1–N6": 1.94, "C2–N6": 1.48, "N6–C7": 1.48}, "bader_charge_e": -1.65, "bader_charges_e": {"Al1": 0.15, "C2": 0.29, "N6": -1.5, "C7": 0.28, "F11": -0.94}, "work_function_eV": {"clean": 4.29, "with_it": 3.93}, "d_band_centre_of_the_bonded_atoms_when_clean_eV": 1.13, "largest_move_of_a_slab_atom_Å": 0.29, "wavenumbers_cm-1": "79i 92 95 101 120 167 195 221 249 259 271 346 396 460 527 891 1020 1074 1097 1131 1210 1386 1417 1424 1437 1444 1458 2890 2904 2945 2955 2990 3043", "structure_Å": "Al1 0.00 0.00 1.11; C2 -2.25 -0.01 3.11; H3 -2.50 0.97 2.70; H4 -1.71 0.14 4.07; H5 -3.18 -0.56 3.32; N6 -1.41 -0.79 2.17; C7 -1.06 -2.08 2.81; H8 -0.56 -1.91 3.78; H9 -0.39 -2.66 2.17; H10 -1.97 -2.68 3.00; F11 -2.04 2.83 1.60; Ti(s) -0.03 -2.22 -1.26; Ti(s) -0.16 0.53 -1.37; Al(s) 2.24 -0.90 0.08; Al(s) -2.24 -0.94 0.20; Al(s) 2.05 1.88 -0.01; Al(s) -2.12 1.93 0.09"}}, "run_times": ["a search for a fragment's poses with the learned potential PET-MAD (95 atoms): 937 s on 16 vCPUs (AMD EPYC).", "a search for a step's saddles with the learned potential PET-MAD (95 atoms): 1,079 s on 16 vCPUs (AMD EPYC).", "rev-vdW-DF2 search for a saddle and its ends in our DFT code, with the learned potential PET-MAD choosing the steps, 2 runs (95 atoms): 507 to 676 s each on 16 vCPUs (AMD EPYC, Intel Xeon).", "rev-vdW-DF2 relaxation of a slab in our DFT code (84 atoms): 24 s on 16 vCPUs (AMD EPYC).", "rev-vdW-DF2 single point on a slab in our DFT code, with a search for lower electronic states, 3 runs (84 to 95 atoms): 22 to 364 s each on 16 vCPUs (AMD EPYC).", "r²SCAN+rVV10 single point on a slab in our DFT code, with a search for lower electronic states, 2 runs (84 to 95 atoms): 122 to 332 s each on 16 vCPUs (AMD EPYC, Intel Xeon).", "optB88-vdW single point on a slab in our DFT code, with a search for lower electronic states, 2 runs (84 to 95 atoms): 37 to 87 s each on 16 vCPUs (AMD EPYC, Intel Xeon).", "RPBE single point on a slab in our DFT code, with a search for lower electronic states, 2 runs (84 to 95 atoms): 27 to 42 s each on 16 vCPUs (AMD EPYC).", "searches for saddles and their ends with a learned potential, and not DFT (95 atoms): 40 s on one shared H100.", "rev-vdW-DF2 force constants of an adsorbate by finite differences in our DFT code, 2 runs (95 atoms): 564 to 1,173 s each on 16 vCPUs (AMD EPYC, Intel Xeon)."]}